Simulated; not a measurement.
{"formula": "Fe5Rh4Pd", "space_group": "P4/mmm", "property": "plasma frequency and Fermi velocity", "method": {"name": "r²SCAN", "program": "The DFT code and BoltzTraP2 26.3.1", "known_error": "In our tests on 28 metals, its plasma frequencies missed the measured ones by 13% in the median and were mostly too high, most of all in the magnets Fe and FeSn, at 1.7 and 2.6 times the measured."}, "notes": ["BoltzTraP2 interpolated the bands from 156 irreducible k-points. The sums over the Fermi surface are at 300 K, without spin–orbit coupling. The plasma frequency is Drude's, unscreened. All electrons are taken to have one mean free path λ, which isn't calculated. Correlations that make electrons heavier are left out.", "These are the figures of the magnetic order that is given, and can change much with that order.", "The remaining notes are on the crystal's structure and ground state.", "r²SCAN puts the magnetic metals Cr, Fe and Co too low in energy beside many of their compounds, so one that has been made can seem unstable, most of all where that element is among its competing phases.", "r²SCAN can give a metal moments that are too large, or that the real one lacks, and can choose the wrong order."], "caution": "The crystal's structure or ground state is in some doubt; see the notes after the results.", "values": {"plasma_frequency_eV": 5.1, "rms_fermi_velocity_1e5_m_per_s": 3.89, "resistivity_times_mean_free_path_1e-16_ohm_m2": 11.7, "lowest_plasma_frequency_eV": 4.86, "highest_plasma_frequency_eV": 5.21, "resistivity_times_mean_free_path_along_best_axis_1e-16_ohm_m2": 10.2, "resistivity_times_mean_free_path_along_worst_axis_1e-16_ohm_m2": 16.4, "spin_polarisation_of_current_percent": 64}, "structure": {"cell": {"a": 3.002, "c": 14.984}, "sites": [["Fe", "1a", 0, 0, 0], ["Fe", "2g", 0, 0, 0.1988], ["Fe", "2g", 0, 0, 0.3968], ["Rh", "2h", 0.5, 0.5, 0.0996], ["Rh", "2h", 0.5, 0.5, 0.299], ["Pd", "1d", 0.5, 0.5, 0.5]], "relaxed_in": "r²SCAN", "starting_structure": "a calculated one from the Alexandria database"}, "ground_state": {"method": "r²SCAN", "program": "dft", "energy_above_hull_meV_per_atom": 34, "magnetic_order": "ferromagnetic", "kind_of_order_is_decided_in_this_method": false}, "notes_on_the_results": {"notes": ["The plasma frequency is 5.21 eV in the ab plane and 4.86 along c, with a root mean square of 5.10.", "The resistivity times λ is 10.2 × 10⁻¹⁶ Ω m² in the ab plane and 16.4 along c, with a harmonic mean of 11.7.", "The mean plasma frequency is 4.62 eV for the majority spin and 2.15 eV for the minority spin, which add in squares. In these sums the two spins have 0.08 and 0.81 states per eV and atom, with root-mean-square velocities of 11.8 and 1.72 × 10⁵ m/s. With one relaxation time, the current's spin polarisation is 64%, in favour of the majority spin.", "The remaining notes are on the crystal's structure and ground state.", "The crystal's relaxation moved far from the starting structure.", "The magnetic order is undecided, since the lowest states are too close to rank with confidence.", "The ground state leaves out spin–orbit coupling, which is strong on Rh, and can change or remove the moments, and with them the order and any gap."]}, "run_times": {"this_property": ["r²SCAN single point with band energies, 3 runs (10 atoms, 676 k-points, spin-polarised): from 19 s (bands at 320 k-points) to 36 s (bands at 156 k-points) on 16 vCPUs, summing to 84 s.", "BoltzTraP2, band interpolation and Boltzmann transport, 2 runs (10 atoms, 22 bands): 43 s (70 irreducible k-points) and 46 s (156 irreducible k-points) on 4 vCPUs (AMD EPYC).", "Together these used 28 vCPU-minutes."]}}